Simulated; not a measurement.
{"formula": "ScVCu4Al2", "space_group": "I4_1/amd", "property": "relaxed structure and formation energy", "method": {"name": "r²SCAN", "program": "dft", "known_error": "On magnetic metals in our tests, it missed measured formation enthalpies by 0.08 eV per atom and volumes by 2% on average. Its competing phases and elements may have used any of our builds. Put on one zero, their energies agreed within 0.13 meV per atom in nine of ten, but about one magnetic run in fifty ended in another state."}, "notes": ["A learned potential took the relaxation's first steps, and DFT finished it. No distortion of lower symmetry was looked for, except any that an order of spins or orbitals brings, so the crystal may be unstable against one.", "The hull is built from a list of measured and predicted phases of these elements, in the same method. Most of those were relaxed by a learned potential and then loosely by DFT, which in a few left the potential's cell as it was.", "In our tests the cohesive energies of 22 transition metals missed by 0.4 eV per atom on average, and a compound carries its elements' errors in proportion.", "The states at the Fermi level are averaged over about 0.1 eV.", "Our list of phases has no other structure of this formula, so none was compared.", "r²SCAN can give a metal moments that are too large, or that the real one lacks, and can choose the wrong order."], "caution": "Some of these results are doubtful; see the notes after them.", "structure": {"origin_choice": 2, "cell": {"a": 6.031, "c": 12.117}, "sites": [["Sc", "4a", 0, 0.75, 0.125], ["V", "4b", 0, 0.25, 0.375], ["Cu", "16f", 0.2635, 0, 0], ["Al", "8e", 0, 0.25, 0.1227]], "relaxed_in": "r²SCAN", "before_relaxation": {"source": "a calculated one from the Open Quantum Materials Database", "space_group": "I4_1/amd", "origin_choice": 2, "cell": {"a": 6.002, "c": 12.205}, "sites": [["Sc", "4a", 0, 0.75, 0.125], ["V", "4b", 0, 0.25, 0.375], ["Cu", "16f", 0.2696, 0, 0], ["Al", "8e", 0, 0.25, 0.1198]]}}, "values": {"formation_energy_eV_per_atom": -0.265, "energy_above_hull_meV_per_atom": 73, "cohesive_energy_eV_per_atom": 4.2, "band_gap_eV": 0.0, "states_at_fermi_level_per_eV_per_atom": 0.42, "unenhanced_sommerfeld_coefficient_mJ_per_K2_per_mol_of_atoms": 0.99, "density_g_per_cm3": 6.09, "volume_Å3_per_atom": 13.77, "magnetic_order": "antiferromagnetic", "kind_of_order_is_decided_in_this_method": true, "net_moment_μB_per_formula_unit": 0.0, "dimensions_of_bonding": 3, "is_polar": false, "nearest_neighbours_Å": {"V–Cu": 2.57, "Cu–Al": 2.59, "Sc–Cu": 2.66}, "neighbours": {"Sc": "8 Cu at 2.66 Å and 6 Al (2 at 3.00 and 4 at 3.02 Å)", "V": "8 Cu at 2.57 Å and 6 Al (4 at 3.02 and 2 at 3.06 Å)", "Cu": "2 V at 2.57 Å, 4 Al (2 at 2.59 and 2 at 2.65 Å), 2 Sc at 2.66 Å and 5 Cu (1 at 2.85, 2 at 3.02 and 2 at 3.03 Å)", "Al": "8 Cu (4 at 2.59 and 4 at 2.65 Å), 3 Sc (1 at 3.00 and 2 at 3.02 Å) and 3 V (2 at 3.02 and 1 at 3.06 Å)"}, "lowest_mixture_of_other_formulas": [{"formula": "Sc6Cu16Al7", "space_group": "Fm-3m", "share_of_atoms": 0.604, "formation_energy_eV_per_atom": -0.403, "structure_is_by_analogy": true}, {"formula": "V3Al", "space_group": "Fm-3m", "share_of_atoms": 0.167, "formation_energy_eV_per_atom": -0.278, "structure_is_from": "our own calculations"}, {"formula": "Cu3Al", "space_group": "Pmmn", "share_of_atoms": 0.139, "formation_energy_eV_per_atom": -0.199, "structure_is_from": "the Materials Project"}, {"formula": "Cu9Al4", "space_group": "P-43m", "share_of_atoms": 0.09, "formation_energy_eV_per_atom": -0.23, "structure_is_from": "the Materials Project"}], "energy_above_that_mixture_meV_per_atom": 73}, "notes_on_the_results": {"notes": ["The formation energy is relative to hcp Sc (ferromagnetic in r²SCAN, unlike the real metal; the moments lower that metal by about 40 meV per Sc atom), bcc V, fcc Cu and fcc Al.", "In its magnetic order, a distortion strains the crystal by up to 0.2% and shifts atoms by up to 0.03 Å, which is averaged out in the structure that is given."]}, "run_times": {"relaxation_and_ground_state": ["The learned potential PET-OMat, first guess at the structure, which DFT may not use (16 atoms): 9 s on 4 vCPUs (Intel Xeon).", "r²SCAN single point, 4 runs (16 atoms): from 13 s (200 k-points, light settings) to 36 s (200 k-points, spin-polarised, light settings) on 4 vCPUs (Intel Xeon), summing to 1.7 min.", "r²SCAN single point, 9 runs (spin-polarised): from 7 s (16 atoms, 256 k-points, light settings) to 2.2 min (32 atoms, 216 k-points) on 16 vCPUs, summing to 6.6 min.", "r²SCAN relaxation, 3 runs (spin-polarised, 5 steps): from 13 s (16 atoms, 200 k-points) to 31 s (32 atoms, 90 k-points) on 16 vCPUs (AMD EPYC), summing to 60 s.", "r²SCAN single point with band energies (32 atoms, 216 k-points, bands at 174 k-points, spin-polarised): 84 s on 16 vCPUs (AMD EPYC).", "Together these used 2.5 vCPU-hours."]}}